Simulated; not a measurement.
{"formula": "Cu12Ge3Si", "space_group": "P4/mmm", "property": "orbital make-up of the electronic states", "method": {"name": "r²SCAN, with Löwdin's projections of the states", "program": "our DFT code", "known_error": "In our tests on 61 crystals, our DFT code and VASP agreed within 0.05 eV on a centre and 1 point on a share nine times in ten, but another choice of orbitals often changes a share by 10 to 60% of itself, and typically moves a centre by 0.1 eV, or by 0.3 for an early metal's d and 0.7 for a metal's p."}, "notes": ["Our DFT code projects the states on free atoms' orbitals, made orthogonal by Löwdin's method, and our own script averages over energy, so counts and shares are approximate.", "A shell's centre is the mean energy of the middle 80% of its filled states, over all its element's atoms, and its marks are the means around their 10% and 90% points. Its count includes its share of the bonds, so a formally empty shell has one too.", "Energies are from the Fermi level, and states are counted down to −12 eV, or −17 for Ge 4s, Ge 4p and Si 3p. A shell may have gaps between its marks, so its centre is a mean and needn't be a level. Weight in a distant band can pull a mark far out, and the centre too.", "Densities of states are of both spins, and are converged to about 5%, except beside narrow peaks and in dips. Those at the Fermi level are averaged over about 0.1 eV, so beside a steep edge they take in its tail.", "The rest of the states lies in shells that aren't named, such as most elements' outer s, or in no orbital, as between the atoms. Most metals' empty p shells aren't projected on, so their neighbours' counts and shares take in part of that weight."], "structure": {"cell": {"a": 3.652, "c": 14.635}, "sites": [["Cu", "1a", 0, 0, 0], ["Cu", "1b", 0, 0, 0.5], ["Cu", "2g", 0, 0, 0.2532], ["Cu", "4i", 0, 0.5, 0.1263], ["Cu", "4i", 0, 0.5, 0.3803], ["Ge", "1c", 0.5, 0.5, 0], ["Ge", "2h", 0.5, 0.5, 0.2525], ["Si", "1d", 0.5, 0.5, 0.5]], "relaxed_in": "r²SCAN", "starting_structure": "a calculated one from the Alexandria database"}, "values": {"filled_shells": {"Cu 3d": {"electrons_per_atom": 9.7, "centre_eV": -3.5, "lower_mark_eV": -5.0, "upper_mark_eV": -2.3}, "Ge 4s": {"electrons_per_atom": 1.6, "centre_eV": -9.11, "lower_mark_eV": -11.7, "upper_mark_eV": -1.9}, "Ge 4p": {"electrons_per_atom": 3.4, "centre_eV": -4.3, "lower_mark_eV": -7.4, "upper_mark_eV": -0.7}, "Si 3p": {"electrons_per_atom": 3.4, "centre_eV": -4.48, "lower_mark_eV": -7.7, "upper_mark_eV": -0.7}}, "states_at_the_fermi_level_per_eV_per_atom": 0.31, "mean_states_per_eV_per_atom_in_ranges_from_the_fermi_level": {"−1.5 to 0 eV": 0.41, "−0.3 to 0 eV": 0.3, "0 to 0.3 eV": 0.29, "0 to 1.5 eV": 0.25}, "shares_at_the_fermi_level_percent": {"Ge 4p": 31, "Cu 3d": 28, "Si 3p": 10, "Ge 4s": 7, "the rest": 24}, "states_at_the_fermi_level_per_eV_per_atom_of_its_element": {"Cu 3d": 0.12, "Ge 4s": 0.11, "Ge 4p": 0.51, "Si 3p": 0.51}}, "ground_state": {"method": "r²SCAN", "program": "our DFT code", "energy_above_hull_meV_per_atom": 41, "magnetic_order": "none"}, "notes_on_the_results": {"notes": ["Within 1.5 eV of the Fermi level the density of states, per eV and atom and averaged over about 0.1 eV, is highest (0.67) at −1.40 eV. It stays above half of that from −1.63 to −0.48 eV, which reaches beyond those 1.5 eV. Within 1.5 eV of the Fermi level it is lowest (0.19) at the upper end of that range."]}, "run_times": {"this_property": ["Our DFT code, r²SCAN single point with density of states (16 atoms, 300 k-points, 1,620-point k-mesh for the density of states): 61 s on 16 vCPUs (Intel Xeon)."]}}